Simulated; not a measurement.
{"formula": "GaVF6", "space_group": "R-3", "property": "magnetic ordering temperature, exchange couplings and magnons", "method": {"name": "r²SCAN+U (U = 1 eV on V) fit to collinear orders' energies, with a classical Monte Carlo", "program": "The DFT code and UppASD 6.0.2", "known_error": "On oxides and fluorides with a U it was mostly too low, and came within a quarter of the measured ordering temperature for 7 of 9 in our first test but only 1 of 11 in a second, where it gave 0.1 to 2 times the measured one, and it was far too high for a ferromagnetic iodide."}, "notes": ["These values belong to the calculated collinear order, which may well not be the real one, and another order would have others.", "The couplings are from the energies of collinear orders, with the relaxed crystal held. 20 runs were made, in cells of up to 32 atoms. The k-meshes have 24 to 60 points.", "The Curie–Weiss temperature is much rougher than an ordering temperature, and can have the wrong sign where couplings compete.", "A coupling's neighbours are the number of such pairs that an atom of its first site has, on average.", "With the same couplings, quantum spins S would have mean-field and Curie–Weiss temperatures (S + 1)/S times as large as these classical ones.", "With a U the couplings and magnons may still be too strong. Classical spins order too low, which can hide that in the temperature.", "The remaining notes are on the crystal's structure and ground state.", "In our tests on five chlorides and bromides, the gap in r²SCAN with a U was up to 1.5 eV too narrow. We have tested no fluoride, whose gap may be several eV too narrow.", "r²SCAN+U can choose the wrong magnetic order, or give one to a crystal that really has none."], "caution": "The crystal's structure or ground state is in some doubt; see the notes after the results.", "structure": {"cell": {"a": 5.007, "c": 13.29}, "sites": [["Ga", "3a", 0, 0, 0], ["V", "3b", 0, 0, 0.5], ["F", "18f", 0.005, 0.3834, 0.7486]], "relaxed_in": "r²SCAN+U (U = 1 eV on V)", "starting_structure": "a calculated one from the Alexandria database"}, "values": {"curie_temperature_K": 1.0, "mean_field_temperature_K": 1.4, "curie_weiss_temperature_K": 1.4, "model_keeps_the_order": true, "magnon_bandwidth_meV": 0.76, "spin_wave_stiffness_meV_Å2": 1.3, "exchange_stiffness_pJ_per_m": 0.01, "mean_spins_with_what_they_induce_μB": {"V": 2.0}, "chief_couplings": [{"pair": "V–V", "distance_Å": 5.01, "neighbours": 6, "J_meV": 0.0}, {"pair": "V–V", "distance_Å": 5.29, "neighbours": 6, "J_meV": 0.06}, {"pair": "V–V", "distance_Å": 7.28, "neighbours": 6, "J_meV": 0.0}, {"pair": "V–V", "distance_Å": 8.67, "neighbours": 6, "J_meV": 0.0}, {"pair": "V–V", "distance_Å": 8.84, "neighbours": 12, "J_meV": 0.0}]}, "ground_state": {"method": "r²SCAN+U", "program": "dft", "energy_above_hull_meV_per_atom": 0, "magnetic_order": "ferromagnetic", "kind_of_order_is_decided_in_this_method": false}, "notes_on_the_results": {"notes": ["They are fitted to E = −Σ J e·e over pairs of unit vectors, so a positive J favours parallel spins. There are 7 couplings, out to 9.3 Å, which take in those of longer bonds. Of the couplings, 1 is too small to tell from none, and taken as none. The fit misses the energies by 0.00 meV per spin, where those energies span 0.38 meV per spin.", "All of one atom's couplings add up to: V +0.37 meV.", "In the model this order is stable against every small turn, so no spiral, canting or other order lies lower.", "The magnons are from linear spin-wave theory without anisotropy. Their stiffness is the geometric mean of three principal values that run from 0.77 to 3.7 meV Å².", "The remaining notes are on the crystal's structure and ground state.", "The magnetic order is undecided, since the lowest states are too close to rank with confidence."]}, "run_times": {"this_property": ["r²SCAN+U single point, 4 runs (spin-polarised): from 13 s (16 atoms, 49 k-points) to 25 s (32 atoms, 25 k-points) on 4 vCPUs (AMD EPYC), summing to 73 s.", "r²SCAN+U single point, 16 runs (spin-polarised): from 9 s (16 atoms, 60 k-points) to 19 s (32 atoms, 24 k-points) on 16 vCPUs (AMD EPYC), summing to 3.6 min.", "UppASD, classical Heisenberg Monte Carlo temperature scan with the model's ground state and spin waves (1 spin and 18 couplings per cell, supercells of some thousands of spins): 23 s on 16 vCPUs (AMD EPYC).", "Together these used 68 vCPU-minutes."]}}